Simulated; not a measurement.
{"formula": "FeIr2Pt", "space_group": "I-4m2", "property": "electric field gradients and quadrupole couplings", "method": {"name": "r²SCAN", "program": "dft", "known_error": "These runs use the DFT code's usual PAW data, as the ground state did."}, "notes": ["The gradients are for atoms at rest. Vzz is the tensor's principal value of largest size. A coupling is the size of eQVzz/h, for the isotope's tabulated quadrupole moment Q (Stone, IAEA, INDC(NDS)-0833, 2021). A site's number counts its element's sites in the structure's order.", "Spin–orbit coupling is left out, which can move the gradients at and beside Ir and Pt. In our tests it moved some heavy elements' by next to nothing, and Bi's in Bi₂Se₃ by over half.", "We haven't compared a gradient at Pt with measurement, so the known error doesn't cover it.", "The gradients are those of the magnetic state, whose order, uneven filling of the orbitals or slight distortion can give a site a gradient or an asymmetry that the structure's symmetry forbids. Where it makes a site's atoms differ, the largest is given. An NQR line leaves out the hyperfine field of that order, which would split it.", "The remaining notes are on the crystal's structure and ground state.", "r²SCAN puts the magnetic metals Cr, Fe and Co too low in energy beside many of their compounds, so one that has been made can seem unstable, most of all where that element is among its competing phases.", "r²SCAN can give a metal moments that are too large, or that the real one lacks, and can choose the wrong order."], "caution": "Some of these results are doubtful; see the notes after them.", "values": {"sites": {"Fe": {"Vzz_1e21_V_per_m2": -1.01, "asymmetry": 0.0}, "Ir1": {"Vzz_1e21_V_per_m2": -5.29, "asymmetry": 0.0, "Vzz_axis": "along c", "isotope": "191Ir", "quadrupole_coupling_size_MHz": 104, "highest_NQR_line_MHz": 52.2}, "Ir2": {"Vzz_1e21_V_per_m2": 1.09, "asymmetry": 0.0, "Vzz_axis": "along c", "isotope": "191Ir", "quadrupole_coupling_size_MHz": 21.5, "highest_NQR_line_MHz": 10.8}, "Pt": {"Vzz_1e21_V_per_m2": 4.25, "asymmetry": 0.0}}}, "structure": {"cell": {"a": 3.837, "c": 7.642}, "sites": [["Fe", "2a", 0, 0, 0], ["Ir", "2b", 0, 0, 0.5], ["Ir", "2c", 0, 0.5, 0.25], ["Pt", "2d", 0, 0.5, 0.75]], "relaxed_in": "r²SCAN", "starting_structure": "a calculated one from the Alexandria database"}, "ground_state": {"method": "r²SCAN", "program": "dft", "energy_above_hull_meV_per_atom": 73, "magnetic_order": "ferromagnetic"}, "notes_on_the_results": {"notes": ["By Löwdin's projections in the DFT code, Ir1's d orbitals hold 7.98 electrons, and dxy + dx²−y² − (dxz + dyz)/2 − dz² is +0.08, with z along the axis of Vzz; Ir2's d orbitals hold 7.99 electrons, and dxy + dx²−y² − (dxz + dyz)/2 − dz² is +0.01, with z along the axis of Vzz. These counts move charge from anions to cations, so they compare only between sites with like neighbours, and to about 0.03 electron. A positive imbalance makes Vzz more positive, but uneven p orbitals, which aren't counted, often outweigh it.", "The gradient at Pt is what is left of large parts that cancel.", "The gradient at Ir1 and Ir2 is less sure than the known error says.", "At Fe and Pt, a coarser mesh of k-points may change the gradient by up to a quarter, or by 0.04 × 10²¹ V/m² where it is small."]}, "run_times": {"this_property": ["r²SCAN single point with electric field gradients (4 atoms, 18,000 k-points, spin-polarised): 4.0 min on 16 vCPUs (Intel Xeon).", "r²SCAN single point with electric field gradients on a coarser k-mesh as a check (4 atoms, 6,615 k-points, spin-polarised): 2.0 min on 4 vCPUs (Intel Xeon).", "r²SCAN single point (4 atoms, 4,800 k-points, spin-polarised): 3.3 min on 4 vCPUs (Intel Xeon).", "Together these used 85 vCPU-minutes."]}}